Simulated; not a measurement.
{"formula": "V2W3Mo", "space_group": "C2/m", "property": "optical response and colour of a metal", "method": {"name": "r²SCAN", "program": "dft", "known_error": "In our tests on 21 metals, its reflectance near 633 nm missed the measured one by 4 percentage points in the median, but by 19 to 28 in copper, TiN and AuAl₂, and in an earlier test by 38 in VN."}, "notes": ["The spectrum is that of independent particles, without local fields or spin–orbit coupling. The free electrons' damping isn't calculated, but taken as 0.1 eV. The transitions between bands are smeared by 0.1 eV, and their lifetimes, which would smooth peaks and dips, are left out.", "A reflectance is a flat surface's at normal incidence, and the colour is that of its mirror reflection in daylight. They and ε are means over polarisations. The film is free-standing and has that mean ε, and the sunlight is AM1.5G. The sphere is far smaller than the wavelength, and a value for a range is a mean over photon energy.", "The lowest plasmon is taken as the first energy at which ε₁ rises through zero with an ε₂ under 2, or under 5 if that zero is sharp. The strongest peak of energy loss can lie far higher. Over 8 eV ε₁ often grazes zero, so the plasmon can be many eV wide, and another zero could have counted. Its energy hasn't been tested against measurement."], "values": {"unscreened_plasma_energy_of_free_electrons_eV": 6.18, "least_unscreened_plasma_energy_over_polarisations_eV": 5.68, "polarisation_of_plasmon_and_onset": "in the direction in which the crystal conducts best", "lowest_plasmon_eV": 15.69, "interband_onset_eV": null, "reflectance_percent": {"450 nm": 55, "550 nm": 56, "633 nm": 59, "650 nm": 59}, "permittivity_at_633_nm": {"ε1": -1.3, "ε2": 26}, "interband_ε2": {"0.5 eV": 66, "0.75 eV": 41, "1 eV": 36, "1.25 eV": 36, "1.5 eV": 32, "2 eV": 25, "3 eV": 22, "5 eV": 20}, "plasmonic_quality_−ε1/ε2_at_633_nm": 0.05, "colour_CIELAB": {"L*": 80, "a*": 2, "b*": 1, "C*": 2}, "sunlight_absorbed_by_an_opaque_piece_percent": 36, "daylight_through_a_10_nm_film_percent": 18, "width_of_hyperbolic_range_eV": 0.0, "absorption_of_a_small_sphere_in_water_um2_per_um3": {"400 to 700 nm": 11, "700 to 1350 nm": 4.1}, "mean_interband_ε2_from_800_to_2500_nm": 40}, "structure": {"cell": {"a": 15.81, "b": 3.107, "c": 8.75, "beta": 123.38}, "sites": [["V", "4i", 0.0845, 0, 0.2085], ["V", "4i", 0.2502, 0, 0.6218], ["W", "4i", 0.0826, 0, 0.7084], ["W", "4i", 0.2482, 0, 0.1271], ["W", "4i", 0.4134, 0, 0.5427], ["Mo", "4i", 0.4178, 0, 0.0387]], "relaxed_in": "r²SCAN", "starting_structure": "a calculated one from the Alexandria database"}, "ground_state": {"method": "r²SCAN", "program": "dft", "energy_above_hull_meV_per_atom": 26, "magnetic_order": "none"}, "notes_on_the_results": {"notes": ["The free electrons' plasma energy is 6.18 eV (6.6 along b, 6.3 along c and 5.7 perpendicular to the bc plane). The plasmon is given for light polarised in the direction in which the crystal conducts best. That polarisation's ε₁ first rises through zero at 2.12 eV, but with an ε₂ of 25 that is too damped to count as a plasmon. The lowest zero that is sharp, or has little loss, is the plasmon at 15.69 eV.", "Up to 8 eV, the mean ε₂ of the transitions between bands has a local peak of 23 at 4.4 eV. For light polarised in the direction in which the crystal conducts best, the ε₂ of the transitions between bands is already over 1 at 0.3 eV, the lowest energy that is looked at, so no onset is given. A clear window, in which it stays under 1 just above the plasmon, is looked for only where the plasmon lies under 5 eV.", "The absorption of a small sphere of it in water has no strong, clear peak between 0.5 and 5 eV, but rises to 26 μm² per μm³ by 5 eV. The sphere's plasmon needs ε₁ near −3.5 and a small ε₂.", "From 2.88 eV to 3.13 eV, ε₁ is negative for one polarisation and positive for another, and that is the widest of several such stretches. But to count as hyperbolic it has to be larger in size than ε₂ in both, and no such range is 0.05 eV wide. Within that stretch it comes nearest at 3.00 eV, where ε is −0.34 + 22i along b and 1.5 + 21i at 23° from a."]}, "run_times": {"this_property": ["r²SCAN single point with independent-particle optics (12 atoms, 375 k-points, 199 bands, k·p interpolation between the k-points): 94 s on 16 vCPUs (AMD EPYC)."]}}